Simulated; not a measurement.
{"formula": "ScInTe3", "space_group": "Cmc2_1", "property": "lattice thermal conductivity", "of": {"temperature_K": 300}, "method": {"name": "the phonons' Boltzmann equation with three-phonon, four-phonon and isotope scattering, and wave-like tunnelling between branches, on forces from r²SCAN+rVV10", "program": "The DFT code, phono3py 4.13 and FourPhonon 1.3, with our own scripts for the force constants", "known_error": "In our test of r²SCAN+rVV10 near 300 K on 14 crystals of layers or chains, and none of molecules, it was typically a factor of 1.4 from the measured value, and mostly too high."}, "notes": ["The crystal is taken as perfectly ordered, and any mixing of its elements on one kind of site, as in a solid solution, would usually lower the conductivity, and greatly if their masses differ widely.", "The conductivity is a mean over directions, for the perfect lattice as it is at 0 K, whether or not that survives to this temperature.", "The force constants were fitted to the forces in 142 randomly displaced supercells, with Born charges found by perturbation theory with r²SCAN.", "Across weak bonds the value is the least sure: in three layered crystals, other random supercells moved it by 11 to 24%, and the ratio of the best direction to the worst by up to 37%.", "The strongest bonds set the cubic forces' share, which says little of a loosely held atom.", "The carriers' medians are weighted by the heat that each mode carries, and that of the free path needn't be the product of the other two. These medians follow whichever modes still carry the heat, so more scattering can raise them.", "The carriers' speed along a direction is only its part that way, and the figures that name no direction are of the mean.", "Branches are counted from the lowest at each wavevector.", "The phonons' mesh has 918 wavevectors, and a listed mode's share of the heat is that of all its equivalent wavevectors together. The modes nearest Γ also stand for the longer waves that the mesh misses, so their shares, and those of the lowest frequencies, depend on the mesh.", "Tunnelling between branches is in the conductivity, and is left out of the shares of the heat and of the medians.", "The grains' walls are taken to scatter every phonon. The values by axis within one grain have the bulk crystal's tunnelling.", "An element's sites are numbered in the order in which the structure lists them.", "Wavevectors q are in the reciprocal axes of the conventional cell. After ≡ comes the shortest equivalent one.", "The values leave out spin–orbit coupling.", "The remaining notes are on the crystal's structure and ground state.", "Without spin–orbit coupling, a narrow gap in r²SCAN+rVV10 of a compound of Sb, Te, Hg or Tl can be too wide as well as too narrow.", "With spin–orbit coupling a gap in r²SCAN+rVV10 is usually too narrow, so it needn't be nearer the real one than the gap without."], "structure": {"cell": {"a": 4.281, "b": 21.829, "c": 7.065}, "sites": [["Sc", "4a", 0, 0.1675, 0], ["In", "4a", 0, 0.3809, 0.0804], ["Te", "4a", 0, 0.0582, 0.7542], ["Te", "4a", 0, 0.2683, 0.2816], ["Te", "4a", 0, 0.3964, 0.695]], "relaxed_in": "r²SCAN+rVV10", "starting_structure": "a calculated one from the Alexandria database"}, "values": {"conductivity_W_per_m_K": 2.5, "conductivity_by_axis_W_per_m_K": {"a": 4.1, "b": 0.64, "c": 2.9}, "isotopically_pure_conductivity_W_per_m_K": 2.6, "conductivity_in_100_nm_grains_W_per_m_K": 1.6, "conductivity_by_axis_within_one_100_nm_grain_W_per_m_K": {"a": 2.7, "b": 0.35, "c": 1.7}, "frequency_below_which_heat_is_carried_in_100_nm_grains_cm-1": {"50%": 38, "90%": 78}, "percent_of_heat_by_the_lowest_three_branches_in_100_nm_grains": 51, "lattice_thermal_diffusivity_mm2_per_s": 2.1, "isochoric_heat_capacity_MJ_per_m3_K": 1.21, "heat_carriers": {"median_free_path_nm": 53, "median_speed_km_per_s": 1.6, "median_lifetime_ps": 29, "percent_of_heat_capacity_that_carries_half_the_heat": 0.99}, "heat_carriers_along_the_best_direction": {"median_speed_km_per_s": 1.3, "median_lifetime_ps": 24, "percent_of_heat_capacity_that_carries_half_the_heat": 1.2}, "heat_carriers_along_the_worst_direction": {"median_speed_km_per_s": 1.1, "median_lifetime_ps": 62, "percent_of_heat_capacity_that_carries_half_the_heat": 0.11}, "frequency_below_which_heat_is_carried_cm-1": {"50%": 28, "90%": 63}, "percent_of_heat_by_frequency_cm-1": {"0 to 10": 8, "10 to 20": 28, "20 to 30": 17, "30 to 40": 16, "40 to 50": 11, "50 to 60": 8, "60 to 70": 5, "70 to 80": 2, "80 to 90": 1, "over 90": 5}, "percent_of_heat_by_branch": {"1": 18, "2": 23, "3": 24, "4": 5, "5": 7, "6": 4, "7 to 30": 19}, "modes_that_carry_the_most_heat": [{"branch": 3, "at": "q = (1/17, 0, 0)", "equivalent_wavevectors": 2, "frequency_cm-1": 16, "speed_km_per_s": 3.3, "lifetime_ps": 150, "percent_of_heat": 3.1}, {"branch": 3, "at": "q = (0, 0, 1/9)", "equivalent_wavevectors": 2, "frequency_cm-1": 19, "speed_km_per_s": 3.6, "lifetime_ps": 100, "percent_of_heat": 3.0}, {"branch": 3, "at": "q = (0, 1/3, 1/9)", "equivalent_wavevectors": 4, "frequency_cm-1": 20, "speed_km_per_s": 3.3, "lifetime_ps": 67, "percent_of_heat": 2.7}, {"branch": 2, "at": "q = (1/17, 0, 0)", "equivalent_wavevectors": 2, "frequency_cm-1": 9, "speed_km_per_s": 2.0, "lifetime_ps": 320, "percent_of_heat": 2.4}, {"branch": 3, "at": "q = (1/17, 1/3, 1/9)", "equivalent_wavevectors": 8, "frequency_cm-1": 25, "speed_km_per_s": 2.9, "lifetime_ps": 35, "percent_of_heat": 2.0}, {"branch": 3, "at": "q = (1/17, 0, 1/9)", "equivalent_wavevectors": 4, "frequency_cm-1": 24, "speed_km_per_s": 3.2, "lifetime_ps": 46, "percent_of_heat": 1.7}, {"branch": 2, "at": "q = (1/17, 0, 1/9)", "equivalent_wavevectors": 4, "frequency_cm-1": 14, "speed_km_per_s": 2.0, "lifetime_ps": 110, "percent_of_heat": 1.7}, {"branch": 2, "at": "q = (1/17, 1/3, 1/9)", "equivalent_wavevectors": 8, "frequency_cm-1": 16, "speed_km_per_s": 1.9, "lifetime_ps": 72, "percent_of_heat": 1.6}], "heat_capacity_weighted_anharmonic_linewidth_percent_of_frequency": 1.7, "cubic_forces_at_classical_thermal_displacements_percent_of_harmonic": 21, "four_phonon_percent_of_heat_carrying_phonons_scattering": 12, "tunnelling_percent_of_conductivity": 2}, "ground_state": {"method": "r²SCAN+rVV10", "program": "dft", "energy_above_hull_meV_per_atom": 18, "magnetic_order": "none"}, "notes_on_the_results": {"notes": ["The conductivity would be 15% higher without four-phonon scattering, and 4% lower in the relaxation-time approximation.", "Our own correction for the longest sound waves, which phono3py's mesh samples poorly, gives 11% of the conductivity.", "Tunnelling isn't calculated again for the mean values without four-phonon scattering, with one isotope of each element and in grains, but is held at 0.06 W/(m K).", "By the fitted force constants, the lowest optical mode at Γ is 33 cm⁻¹, moving the atoms mostly along a, with 54% of its kinetic energy on Te (42% on Te1) and 43% on In; and the lowest mode of the waves that double the cell, at the zone-boundary point q = (1, 0, 0) ≡ (0, 1, 0), is 10 cm⁻¹, moving the atoms mostly along c, with 70% of its kinetic energy on Te (25% on Te2 and 24% on Te3) and 22% on In. Under 40 cm⁻¹ the fit can be off by tens of cm⁻¹, and can hide a weak instability.", "A separate calculation of its harmonic spectrum, by frozen waves, found no imaginary mode at its own wavevectors."]}, "run_times": {"this_property": ["Drawing of randomly displaced supercells: 1 s on 4 vCPUs (AMD EPYC).", "r²SCAN+rVV10 single point, 77 runs: from 7 s (30 atoms, 8 k-points) to 62 s (50 atoms, 2×2×2 k-mesh) on 16 vCPUs, summing to 20 min.", "r²SCAN+rVV10 single point, 55 runs: from 16 s (30 atoms, 8 k-points) to 96 s (50 atoms, 4 k-points) on 4 vCPUs, summing to 34 min.", "r²SCAN+rVV10 single point, 14 runs (50 atoms): from 3 s (2×2×2 k-mesh) to 3 s (8 k-points) on one H100 GPU, summing to 45 s.", "r²SCAN DFPT permittivity and Born charges with their ground state (10 atoms, 60 k-points, 630-point k-mesh for the density and further k-points of its own for the field's response): 88 s on 16 vCPUs (AMD EPYC).", "phono3py and FourPhonon, phonon Boltzmann transport with three-phonon scattering and randomly sampled four-phonon processes, after a fit of force constants to given forces (10 atoms, 918 three-phonon q-points): 6.1 min on 16 vCPUs (AMD EPYC).", "Together these used 9.7 vCPU-hours and 45 s of an H100."]}}